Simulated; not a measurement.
{"material": "amorphous SiO₂/largely crystalline HfO₂ with an oxide layer of 50% Ba and 50% Tl", "family": "dipole layers between amorphous silica and largely crystalline hafnia", "design": {"dopant": "Tl", "codopant": "Ba", "share": 50}, "added_cations_1e14_per_cm2": {"Ba": 3.63, "Tl": 3.63}, "method": "Learned potentials made this structure. NEP89 quenched the two films, and PET-MAD relaxed them, and then, with every mass set to 25 u, melted the middle of the stack at 5000 K, held it at 3200 K for 4.5 ps, cooled it to 1400 K in 9 ps and then to 100 K, and relaxed it. r²SCAN at 500 eV (PAW, Γ point, dipole correction) then relaxed it for up to 12 steps, towards 0.12 eV/Å. Atoms tagged 0 stayed where the potentials put them, and those tagged 2 moved as one body. The undoped stacks' and crystalline oxides' values were calculated beforehand in the DFT code, with the same PAW files. A threshold shift is the vacuum step of a blank, which is the same stack with a layer of HfO₂, less this stack's.", "check_against_measurements": "This method missed its check: for six elements, differences between mean shifts were 0.32 V off, where 0.25 was allowed and predicting no change gives 0.44. That supports a large change's direction, and not its size. The other quantities are unchecked. No measured shift was compared for Ba. No measured shift was compared for Tl.", "limits": "There is no silicon channel, gate metal or fixed charge, and the layer was put at the interface by hand. The potentials have no explicit long-range electrostatics. PET-MAD's energies favour large dipoles more than r²SCAN's do, so it probably exaggerates differences between layers. The slab's free faces can set its gap. The melt's height is fixed by an assumed volume for each oxide, which the added thickness mostly repeats.", "note": "This is one small glass. Its step scatters from glass to glass by 0.6 to 1.2 V, depending on the layer, so only the mean of many is a prediction. A state's shares are as the DFT code divides it among the atoms, and another division would give other shares.", "zero_of_the_shifts": "The blank only adds HfO₂ to HfO₂, which should shift nothing, yet its vacuum step lies 0.26 ± 0.05 V from that of the stack with no layer, for an unknown cause. So the zero of these shifts is unsure by about that much, and those from the blank were mostly more negative than the measured ones.", "threshold_shift_of_all_cells_V": {"mean": -1.198, "standard_error": 0.087, "cells": 123, "mean_from_the_stack_with_no_layer": -0.944}, "r2SCAN": {"vacuum_step_hafnia_less_silica_eV": 0.509, "slab_gap_eV": 3.006, "highest_filled_state_shares": {"O": 0.56, "Si": 0.0, "Hf": 0.05, "Ba": 0.0, "Tl": 0.38}, "lowest_empty_state_shares": {"O": 0.67, "Si": 0.28, "Hf": 0.01, "Ba": 0.02, "Tl": 0.02}, "threshold_shift_V": -1.611, "largest_force_left_eV_per_angstrom": 0.753, "dopants": {"Ba": {"effective_coordination_number": 6.04, "oxygen_bond_angstrom": 2.769, "share_of_its_oxygens_on_Si": 0.5, "share_of_its_oxygens_on_Hf": 0.77}, "Tl": {"effective_coordination_number": 3.76, "oxygen_bond_angstrom": 2.62, "share_of_its_oxygens_on_Si": 0.44, "share_of_its_oxygens_on_Hf": 0.81}}, "Si_O_Si_bridges": 42, "oxygens_on_one_Si": 12, "O_O_bonds": 0}, "structure_from_the_learned_potentials": {"cell_angstrom": [10.5, 10.5, 29.0], "elements": "O Si O Si O O Si Si O Si O Si O O O O Si O O O O Si Si O O O Si O O O O O Si O O O O Si O O O O Si O O Si Si Si O O O Si O O Si O O O O O O Si Si O O O O O Si Si Si Si O O O O O Hf O Hf O Hf O O O O Hf O O O Hf O O O Hf Hf O O O O O Hf O O O Hf O O O O O Hf Hf Hf Hf Hf Hf O O Hf O O O O Hf Hf O Hf O O Hf O Hf O O O O Hf Hf Hf O O O O O Ba Ba Tl Ba O Ba O O Tl Tl O Tl O", "tags": "11000111100000111010100001100110101010001001010000001100100111111111110012121112111122121221121111122122122212211212212221221212222211112212121111111111111111", "positions_angstrom": [[3.924, 2.534, 13.19], [5.743, 0.891, 9.891], [5.775, 4.204, 5.413], [0.482, 7.724, 6.056], [7.397, 4.171, 7.422], [2.503, 3.742, 9.864], [9.616, 1.943, 17.298], [5.468, 2.348, 12.689], [8.856, 7.828, 13.952], [7.151, 4.893, 5.976], [1.87, 5.605, 8.291], [2.647, 4.184, 8.302], [4.549, 8.046, 6.314], [10.038, 4.964, 7.287], [6.591, 2.224, 9.398], [7.88, 5.232, 9.977], [6.643, 6.328, 9.574], [0.224, 9.252, 5.512], [7.54, 7.702, 9.648], [6.677, 8.81, 7.427], [5.405, 1.248, 11.434], [1.114, 0.074, 5.964], [10.056, 5.0, 5.656], [2.691, 8.866, 8.217], [0.391, 0.531, 7.332], [1.879, 4.148, 12.37], [0.587, 0.58, 10.736], [0.072, 7.45, 7.631], [1.223, 1.496, 5.183], [10.287, 6.287, 9.81], [1.756, 10.369, 9.93], [8.544, 4.627, 5.152], [3.151, 9.636, 9.577], [0.797, 4.043, 5.176], [1.254, 1.932, 11.31], [3.434, 2.932, 5.467], [6.857, 10.174, 9.787], [5.918, 7.465, 6.945], [4.088, 4.281, 7.566], [10.306, 6.548, 5.174], [4.477, 5.884, 13.061], [8.363, 1.619, 7.517], [0.286, 5.98, 8.312], [7.023, 6.109, 13.002], [2.669, 10.062, 6.017], [9.359, 5.294, 10.695], [9.507, 0.617, 8.14], [7.537, 9.067, 8.772], [5.611, 6.534, 8.237], [2.092, 7.518, 6.004], [8.942, 9.605, 8.244], [4.738, 3.371, 6.37], [0.18, 0.807, 17.688], [9.879, 0.994, 9.697], [7.131, 2.637, 7.907], [1.788, 3.089, 7.429], [10.302, 3.946, 10.627], [5.706, 2.26, 7.14], [6.842, 6.506, 6.008], [9.43, 5.843, 12.214], [8.124, 1.4, 17.612], [8.538, 6.329, 13.563], [5.777, 5.407, 12.253], [5.601, 6.063, 10.763], [5.965, 3.803, 12.12], [3.536, 8.609, 10.734], [8.841, 5.301, 14.775], [4.358, 0.273, 9.275], [2.545, 3.283, 13.667], [1.344, 3.478, 10.984], [1.808, 2.898, 5.792], [3.081, 8.616, 6.652], [3.366, 0.996, 17.875], [1.852, 9.083, 23.844], [9.014, 5.073, 20.214], [5.352, 9.081, 23.84], [8.542, 7.478, 19.228], [0.149, 3.335, 20.076], [5.206, 7.065, 16.316], [3.603, 2.684, 23.406], [9.536, 0.15, 14.641], [5.225, 8.629, 17.493], [2.746, 4.376, 14.804], [5.578, 5.13, 20.251], [3.605, 4.153, 22.016], [7.105, 4.152, 22.024], [7.146, 4.162, 19.61], [1.861, 6.64, 23.789], [2.795, 7.114, 14.82], [0.102, 4.156, 22.028], [7.102, 2.679, 23.411], [2.509, 9.582, 13.545], [5.434, 0.152, 20.206], [8.852, 6.639, 23.796], [9.124, 4.711, 16.685], [1.768, 10.048, 18.233], [7.504, 4.579, 17.71], [8.543, 2.587, 19.998], [2.018, 2.682, 19.812], [1.856, 3.832, 23.836], [7.107, 1.427, 21.825], [7.14, 8.5, 19.993], [3.611, 6.681, 21.83], [0.095, 1.43, 21.83], [1.17, 5.167, 20.028], [5.355, 5.27, 22.312], [0.1, 9.402, 22.031], [7.106, 6.68, 21.834], [10.155, 3.338, 18.088], [3.601, 9.401, 22.024], [8.851, 3.831, 23.844], [4.37, 5.659, 15.094], [3.732, 1.522, 19.725], [3.604, 7.932, 23.417], [3.111, 8.931, 15.414], [0.102, 7.935, 23.424], [8.853, 5.272, 22.32], [6.911, 9.614, 18.184], [5.354, 1.388, 23.776], [7.103, 7.932, 23.42], [3.602, 1.426, 21.825], [8.508, 10.171, 20.239], [7.105, 9.399, 22.026], [5.354, 6.637, 23.79], [0.89, 0.254, 14.079], [0.101, 2.684, 23.414], [3.205, 8.741, 17.547], [5.354, 0.015, 22.307], [0.105, 6.682, 21.839], [8.851, 9.083, 23.848], [1.851, 0.019, 22.313], [5.35, 3.829, 23.837], [10.388, 6.707, 19.434], [1.413, 9.884, 15.907], [5.469, 4.173, 15.444], [10.216, 6.094, 17.516], [1.851, 1.392, 23.781], [8.851, 0.019, 22.314], [7.273, 1.055, 19.501], [1.856, 5.272, 22.314], [9.496, 2.795, 15.894], [8.849, 1.388, 23.787], [2.257, 0.046, 20.094], [5.438, 7.785, 19.317], [1.51, 2.131, 14.141], [2.008, 7.061, 12.386], [8.076, 9.964, 12.792], [8.938, 2.804, 13.555], [5.766, 1.876, 16.262], [0.665, 8.443, 18.761], [9.234, 8.962, 16.745], [5.789, 2.54, 19.194], [0.093, 10.315, 12.071], [3.712, 6.025, 19.103], [4.805, 9.205, 12.578], [6.487, 1.671, 13.706], [2.272, 3.49, 17.277], [4.906, 9.778, 15.757]]}, "structure_after_r2SCAN": {"cell_angstrom": [10.5, 10.5, 29.0], "elements": "O Si O Si O O Si Si O Si O Si O O O O Si O O O O Si Si O O O Si O O O O O Si O O O O Si O O O O Si O O Si Si Si O O O Si O O Si O O O O O O Si Si O O O O O Si Si Si Si O O O O O Hf O Hf O Hf O O O O Hf O O O Hf O O O Hf Hf O O O O O Hf O O O Hf O O O O O Hf Hf Hf Hf Hf Hf O O Hf O O O O Hf Hf O Hf O O Hf O Hf O O O O Hf Hf Hf O O O O O Ba Ba Tl Ba O Ba O O Tl Tl O Tl O", "tags": "11000111100000111010100001100110101010001001010000001100100111111111110012121112111122121221121111122122122212211212212221221212222211112212121111111111111111", "positions_angstrom": [[3.668, 2.238, 13.06], [5.684, 0.897, 9.818], [5.775, 4.204, 5.413], [0.482, 7.724, 6.056], [7.397, 4.171, 7.422], [2.461, 3.789, 9.891], [8.616, 1.924, 17.168], [5.235, 2.246, 12.624], [8.366, 7.848, 13.941], [7.151, 4.893, 5.976], [1.87, 5.605, 8.291], [2.647, 4.184, 8.302], [4.549, 8.046, 6.314], [10.038, 4.964, 7.287], [6.565, 2.24, 9.388], [7.854, 5.274, 9.974], [6.583, 6.327, 9.594], [0.224, 9.252, 5.512], [7.461, 7.732, 9.702], [6.677, 8.81, 7.427], [5.411, 1.19, 11.379], [1.114, 0.074, 5.964], [10.056, 5.0, 5.656], [2.691, 8.866, 8.217], [0.391, 0.531, 7.332], [1.844, 4.09, 12.485], [0.516, 0.611, 10.71], [0.072, 7.45, 7.631], [1.223, 1.496, 5.183], [10.265, 6.316, 9.791], [1.67, 10.362, 9.902], [8.544, 4.627, 5.152], [3.12, 9.67, 9.588], [0.797, 4.043, 5.176], [1.204, 1.954, 11.293], [3.434, 2.932, 5.467], [6.825, 10.208, 9.712], [5.918, 7.465, 6.945], [4.088, 4.281, 7.566], [10.306, 6.548, 5.174], [4.34, 5.99, 13.013], [8.363, 1.619, 7.517], [0.286, 5.98, 8.312], [6.938, 6.002, 12.691], [2.669, 10.062, 6.017], [9.319, 5.379, 10.712], [9.507, 0.617, 8.14], [7.537, 9.067, 8.772], [5.611, 6.534, 8.237], [2.092, 7.518, 6.004], [8.942, 9.605, 8.244], [4.738, 3.371, 6.37], [-0.757, 0.805, 17.428], [9.843, 1.074, 9.662], [7.131, 2.637, 7.907], [1.788, 3.089, 7.429], [10.311, 4.055, 10.707], [5.706, 2.26, 7.14], [6.842, 6.506, 6.008], [9.378, 6.061, 12.164], [7.16, 1.312, 17.541], [8.315, 6.338, 13.457], [5.57, 5.371, 12.173], [5.438, 5.957, 10.647], [5.557, 3.757, 12.11], [3.54, 8.726, 10.776], [8.616, 5.239, 14.584], [4.284, 0.343, 9.206], [2.42, 3.102, 13.697], [1.323, 3.511, 11.043], [1.808, 2.898, 5.792], [3.081, 8.616, 6.652], [2.41, 0.868, 17.769], [0.788, 9.092, 23.741], [7.952, 5.032, 20.113], [4.288, 9.09, 23.737], [7.514, 7.485, 19.19], [-0.975, 3.342, 19.938], [4.512, 7.128, 16.372], [2.539, 2.692, 23.303], [9.074, 0.326, 14.332], [4.282, 8.706, 17.538], [3.079, 3.941, 14.905], [4.501, 5.118, 20.154], [2.541, 4.162, 21.912], [6.04, 4.16, 21.921], [6.08, 4.107, 19.598], [0.797, 6.649, 23.686], [2.353, 6.765, 14.669], [-0.962, 4.164, 21.925], [6.038, 2.688, 23.308], [1.951, 9.372, 13.56], [4.367, 0.141, 20.101], [7.788, 6.648, 23.693], [7.837, 4.648, 16.425], [0.791, 10.009, 18.087], [6.356, 4.465, 17.714], [7.537, 2.531, 19.891], [0.931, 2.678, 19.558], [0.792, 3.84, 23.733], [6.042, 1.435, 21.722], [6.133, 8.466, 19.986], [2.547, 6.69, 21.727], [-0.969, 1.438, 21.727], [0.089, 5.158, 19.857], [4.291, 5.279, 22.209], [-0.964, 9.41, 21.927], [6.041, 6.688, 21.73], [9.069, 3.367, 17.904], [2.537, 9.41, 21.92], [7.786, 3.839, 23.741], [4.17, 5.663, 15.038], [2.64, 1.506, 19.592], [2.54, 7.941, 23.314], [2.236, 8.575, 15.442], [-0.962, 7.943, 23.321], [7.788, 5.28, 22.217], [5.927, 9.662, 18.162], [4.29, 1.396, 23.673], [6.038, 7.94, 23.317], [2.537, 1.435, 21.721], [7.477, 10.154, 20.176], [6.04, 9.407, 21.923], [4.29, 6.646, 23.687], [0.455, 0.244, 14.032], [-0.963, 2.692, 23.311], [2.241, 8.616, 17.528], [4.289, 0.024, 22.204], [-0.96, 6.691, 21.735], [7.786, 9.091, 23.745], [0.787, 0.027, 22.21], [4.286, 3.838, 23.734], [9.313, 6.673, 19.238], [0.56, 9.646, 15.781], [5.853, 4.696, 15.305], [8.915, 6.017, 17.354], [0.787, 1.4, 23.678], [7.787, 0.027, 22.211], [6.234, 1.009, 19.405], [0.791, 5.28, 22.211], [8.314, 2.719, 15.756], [7.784, 1.397, 23.684], [1.181, 0.028, 19.971], [4.436, 7.769, 19.284], [1.271, 2.084, 14.194], [1.948, 7.149, 12.14], [7.776, 9.934, 12.529], [8.497, 2.806, 13.417], [5.082, 2.29, 16.223], [-0.38, 8.385, 18.512], [8.304, 8.954, 16.548], [4.767, 2.509, 19.063], [-0.104, 10.342, 11.973], [2.684, 6.088, 19.071], [4.429, 9.565, 13.2], [6.158, 1.666, 13.777], [1.108, 3.836, 17.243], [3.901, 9.648, 15.677]]}, "run_times": ["melt and quench of 2 cells with the learned potential PET-MAD, 64 runs (158 atoms): 1,939 to 5,186 s each on 4 vCPUs (AMD EPYC, Intel Xeon).", "r²SCAN relaxation, 123 runs (158 atoms): 122 to 1,612 s each on 16 vCPUs (AMD EPYC, Intel Xeon).", "HSE06 single point, 4 runs (158 atoms): 371 to 1,193 s each on 16 vCPUs (AMD EPYC, Intel Xeon)."]}